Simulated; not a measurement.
{"material": "amorphous Hf₅₉Zr₃₅Ba₆ oxide", "family": "amorphous high-κ oxides", "design": {"base": "Hf", "second": "Zr", "second_percent": 35, "third": "Ba", "third_percent": 6, "fourth": null, "fourth_percent": 0, "nitrogen": 0}, "nominal_atomic_percent": {"Ba": 2.04, "Hf": 20.07, "O": 65.99, "Zr": 11.9}, "method": "The learned potential PET-MAD-S 1.6 cooled 6 melts of about 100 atoms (starting temperature 4200 to 4500 K) at 92 to 290 K/ps, with its pressure corrected to DFT's, to 45% of their starting temperature, and then to 300 K in a few ps. r²SCAN+rVV10 then relaxed each glass's atoms and volume at 0 K. Springs kept the hot anions from pairing. So fast a quench leaves more disorder than a real glass has, and the composition may really crystallise or unmix. VASP then calculated the cells in r²SCAN+rVV10 at one k-point, without spin. A cell counts as relaxed if no force is over 0.15 eV/Å. A learned potential proposes how the ions follow a strain or a field, and directions in which it slides are pinned. That can leave one cell's modulus a fifth too high. The moduli are Voigt's averages, an upper bound. Neighbours are counted within 1.32 times the cation's usual distance to its three nearest anions, and their means are over the cations. The mean bond length averages each kind of bond's median. The formation energy is from the elements' crystals and molecules, whose runs had their own cutoff and k-meshes, with no correction. The electrons' responses are plain r²SCAN's. The spectrum is of independent electrons on a finer mesh, with the empty bands raised by HSE06's shift. Tauc's line is fitted where α is 30,000 to 200,000 per cm, and no gap is given where it ends well below the cells' lowest transitions. The index is at 633 nm, from ε∞ in a finite field, with that spectrum's dispersion.", "check_against_measurements": {"summary": "Against measurements on dense films and bulk glasses of oxides and oxynitrides, this method's mean error, and its root-mean-square error in a change, were: density 1% low and 5% (45 cases); Young's modulus 18% low and 21% (29 cases); index 1% high and 3% (34 cases); dielectric constant κ 3% low and 37% (76 cases); Tauc gap 13% low and 23% (31 cases, and 1 with no value). Over amorphous materials of all sorts, they were 1% high and 2% for 50 bond lengths, and 1% high and 13% for 53 coordination numbers. No formation energy or thermal conductivity was compared.", "properties": {"density": {"bar": "met", "least_change_taken_as_resolved": "12%"}, "Young's modulus": {"bar": "missed, with an error in a change of 21% (23% among films), against a bar of 11% and 64% for predicting no change", "least_change_taken_as_resolved": "26%"}, "refractive index": {"bar": "missed, with an error in a change of 4.1% among films, against a bar of 3.5% and 19% for predicting no change", "least_change_taken_as_resolved": "7%"}, "dielectric constant κ": {"bar": "missed, with an error in a change of 37% (45% among films), against a bar of 15% and 90% for predicting no change", "least_change_taken_as_resolved": "57%"}, "Tauc gap": {"bar": "missed, with an error in a change of 23%, against a bar of 9% and 39% for predicting no change", "least_change_taken_as_resolved": "26%"}, "mean bond length": {"bar": "missed, with an error in a change of 2.7% among films, against a bar of 2% and 22% for predicting no change", "least_change_taken_as_resolved": "4%"}, "mean coordination number": {"bar": "missed, with an error in a change of 13% (15% among films), against a bar of 10% and 69% for predicting no change", "least_change_taken_as_resolved": "17%"}}}, "known_limit": "In the comparison with measurements, five of nine films with much La or Zr had a calculated κ of 1.6 to 1.8 times the measured one, though two of LaLuO₃ had a third too little. So a rise in κ that comes from adding either may not be real.", "density_g_per_cm3": {"mean": 7.754, "standard_error": 0.055, "cells": 6}, "youngs_modulus_gpa": {"mean": 130.604, "standard_error": 3.842, "cells": 6}, "refractive_index": {"mean": 2.1, "standard_error": 0.01, "cells": 4}, "static_dielectric_constant": {"mean": 20.371, "standard_error": 0.506, "cells": 4}, "tauc_gap_ev": {"mean": 5.229, "standard_error": 0.053, "cells": 4}, "mean_coordination": {"mean": 6.549, "standard_error": 0.038, "cells": 6}, "mean_bond_length_angstrom": {"mean": 2.169, "standard_error": 0.005, "cells": 6}, "formation_energy_ev_per_atom": {"mean": -3.688, "standard_error": 0.005, "cells": 6}, "reuss_lower_bound_on_youngs_modulus_gpa": 119.037, "neighbours": {"Ba": {"O": {"number": 8.5, "median_distance_angstrom": 2.833}}, "Hf": {"O": {"number": 6.383, "median_distance_angstrom": 2.106}}, "O": {"Ba": {"number": 0.258, "median_distance_angstrom": 2.833}, "Hf": {"number": 1.934, "median_distance_angstrom": 2.106}, "Zr": {"number": 1.182, "median_distance_angstrom": 2.129}}, "Zr": {"O": {"number": 6.5, "median_distance_angstrom": 2.129}}}, "spectrum": {"note": "Near and below the gap it includes the defect states that so fast a quench leaves.", "photon_energy_ev": [4.2, 4.7, 5.2, 5.7, 6.2, 6.7, 7.2, 7.7, 8.2], "epsilon_2": [0.0, 0.0, 0.063, 0.308, 1.128, 2.53, 4.078, 5.074, 5.477]}, "notes_on_the_results": {"remarks": ["1 of the 6 melts showed Bragg peaks at first, and ended amorphous only when cooled again, faster.", "HSE06's highest filled and lowest empty levels at Γ, which may be a defect's, lie 5.23, 4.89, 5.03, 5.10 eV apart in the cells. It puts the six levels on each side of the gap 1.12 eV further apart, on average, than r²SCAN does.", "Tauc's line is fitted to the cells' mean r²SCAN spectrum of independent electrons, raised by that much, where α is 30,000 to 200,000 cm⁻¹. α first reaches 10,000 cm⁻¹ at 5.35 eV and 100,000 cm⁻¹ at 6.10 eV.", "The cells' own indices are 2.087, 2.130, 2.090, 2.093, and those cells' mean density is 7.766 g/cm³."]}, "run_times": ["melt and quench on the learned potential PET-MAD-S 1.6 (with VASP's single points, to correct its pressure), 6 runs (100 atoms): 5,868 to 10,752 s each on 4 vCPUs (AMD EPYC).", "r²SCAN+rVV10 relaxation in VASP, 6 runs (100 atoms): 327 to 1,220 s each on 16 vCPUs (AMD EPYC, Intel Xeon).", "r²SCAN response to a field in VASP, 4 runs (100 atoms): 2,246 to 3,291 s each on 16 vCPUs (AMD EPYC).", "r²SCAN+rVV10 force constants in VASP, 4 runs (100 atoms): 708 to 1,133 s each on 16 vCPUs (AMD EPYC).", "r²SCAN+rVV10 elastic constants in VASP, 6 runs (100 atoms): 1,018 to 1,531 s each on 16 vCPUs (AMD EPYC, Intel Xeon).", "HSE06 levels in VASP, 4 runs (100 atoms): 276 to 477 s each on 16 vCPUs (AMD EPYC).", "r²SCAN optical spectrum in VASP, 4 runs (100 atoms): 718 to 1,549 s each on 16 vCPUs (AMD EPYC, Intel Xeon)."]}